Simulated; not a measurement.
{"formula": "Rb3MgF6", "space_group": "I4/m", "property": "magnetic ground state among collinear orders", "method": {"name": "r²SCAN", "program": "dft", "known_error": "On oxides and halides that come out as metals without a U in our tests, it told rightly whether a magnet has a net moment or is an antiferromagnet in 25 of 44, and gave moments to 32 of 38 that have no magnetic order. Its competing phases and elements may have used any of our builds. Put on one zero, their energies agreed within 0.13 meV per atom in nine of ten, but about one magnetic run in fifty ended in another state."}, "notes": ["The moments are spins alone, and a site's is that within a sphere whose radius is about 0.4 of its atom's shortest bond.", "A label such as F1 counts that element's sites, in the structure's order.", "r²SCAN can give a metal moments that are too large, or that the real one lacks, and can choose the wrong order."], "caution": "Some of these results are doubtful; see the notes after them.", "structure": {"cell": {"a": 6.254, "c": 9.439}, "sites": [["Rb", "2a", 0, 0, 0], ["Rb", "4d", 0, 0.5, 0.25], ["Mg", "2b", 0, 0, 0.5], ["F", "4e", 0, 0, 0.2875], ["F", "8h", 0.2132, 0.3735, 0]], "relaxed_in": "r²SCAN", "starting_structure": "a calculated one from the Alexandria database"}, "values": {"magnetic_order": "ferromagnetic", "kind_of_order_is_decided_in_this_method": false, "net_moment_μB_per_formula_unit": 1.0, "magnetisation_T": 0.063, "site_moments_μB": {"F1": 0.1, "F2": 0.19}, "spin_polarisation_at_fermi_level_percent": -100, "whole_band_gap_of_the_insulating_spin_eV": 7.48, "list_of_orders": [{"order": "parallel spins", "energy_meV_per_magnetic_atom": 0}, {"order": "spins opposed in none of the F2–F2 pairs at 2.77 Å, none at 3.10 Å and all at 4.99 Å", "energy_meV_per_magnetic_atom": 1.0}, {"order": "parallel spins (0.2 μB on only half of the F)", "energy_meV_per_magnetic_atom": 1.9}, {"order": "spins opposed in none of the F2–F2 pairs at 2.77 Å, all at 3.10 Å and half at 4.99 Å", "energy_meV_per_magnetic_atom": 2.8}]}, "ground_state": {"method": "r²SCAN", "program": "dft", "energy_above_hull_meV_per_atom": 99}, "notes_on_the_results": {"notes": ["By their coarse meshes of k-points, the list's energies can be several meV off.", "The polarisation is averaged over about 0.1 eV, and is negative since it favours the minority spin.", "The magnetic order is undecided, since the lowest states are too close to rank with confidence. One of them has opposed spins and no net moment, and the values are for another.", "This is the lowest state found from 11 collinear starts. The list's distances and energies, per F, are from rougher runs with fewer k-points, on the structure relaxed from parallel spins. With the full k-points, and relaxed only where that promised a gain, the best other state lies 1.0 meV per F higher. The list leaves out further states, from +4.5 up.", "It is a half-metal, with its gap in the majority spin. The crystal's carriers and moments are those of holes in its anions' p bands. A functional without exact exchange spreads such holes too far, and so can a hybrid on the same symmetric structure. A real crystal would probably trap them, on single anions or in bonds between two, and not be a magnetic metal."]}}